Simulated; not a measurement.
{"formula": "(H3O)C2O2Cl2F·5H2O", "space_group": "P-1", "property": "band gap", "method": {"name": "HSE06, without phonons or spin–orbit coupling, but for the values that name the coupling", "program": "dft", "known_error": "In our tests on crystals of molecules or rare-gas atoms, HSE06's gap was 2 to 4.6 eV narrower than our G₀W₀'s and 3.8 narrower than one measured band gap, though 0.3 above one edge of absorption."}, "notes": ["Coordinates of k are in the reciprocal axes of the conventional cell."], "structure": {"cell": {"a": 8.389, "b": 8.762, "c": 8.677, "alpha": 90.42, "beta": 61.37, "gamma": 69.73}, "sites": [["C", "2i", 0.1103, 0.1521, 0.209], ["C", "2i", 0.2048, 0.9612, 0.1969], ["H", "2i", 0.021, 0.5746, 0.2355], ["H", "2i", 0.1449, 0.0497, 0.6906], ["H", "2i", 0.1587, 0.6712, 0.1751], ["H", "2i", 0.2794, 0.1499, 0.6178], ["H", "2i", 0.2908, 0.383, 0.5186], ["H", "2i", 0.2985, 0.3791, 0.6987], ["H", "2i", 0.3032, 0.4438, 0.2509], ["H", "2i", 0.3076, 0.4537, 0.9461], ["H", "2i", 0.3621, 0.9773, 0.7231], ["H", "2i", 0.4801, 0.4606, 0.2537], ["H", "2i", 0.4824, 0.0212, 0.1954], ["H", "2i", 0.5072, 0.1976, 0.2227], ["H", "2i", 0.4958, 0.2944, 0.8124], ["O", "2i", 0.1099, 0.8791, 0.1979], ["O", "2i", 0.1616, 0.558, 0.1684], ["O", "2i", 0.2362, 0.3524, 0.6362], ["O", "2i", 0.2847, 0.0352, 0.626], ["O", "2i", 0.3649, 0.9119, 0.1941], ["O", "2i", 0.4012, 0.3917, 0.2876], ["O", "2i", 0.4056, 0.4046, 0.8175], ["O", "2i", 0.4248, 0.928, 0.81], ["Cl", "2i", 0.0391, 0.7953, 0.8884], ["Cl", "2i", 0.0312, 0.7507, 0.5583], ["F", "2i", 0.2537, 0.2102, 0.1259]], "relaxed_in": "r²SCAN+rVV10", "starting_structure": "a calculated one from the Materials Project"}, "values": {"band_gap_eV": 6.54, "gap_type": "indirect", "valence_top_at": "zone-boundary point k = (0, 0.5, −0.5)", "conduction_bottom_at": "zone-boundary point k = (0, 0, 0.5)", "least_direct_gap_eV": 6.57, "least_direct_gap_at": "zone-boundary point k = (0, 0.5, −0.5)", "band_gap_with_spin_orbit_eV": 6.54}, "ground_state": {"method": "r²SCAN+rVV10", "program": "dft", "energy_above_hull_meV_per_atom": 96, "band_gap_eV": 5.24, "magnetic_order": "none"}, "notes_on_the_results": {"notes": ["Spin–orbit coupling doesn't change the gap in r²SCAN on this structure, and so is taken not to change HSE06's."]}, "run_times": {"this_property": ["HSE06 single point with band energies (52 atoms, 12 k-points, bands at 6 k-points): 26 s on 16 vCPUs (Intel Xeon).", "r²SCAN single point, 2 runs (52 atoms): 10 s (90 k-points) and 22 s (3×3×3 k-mesh) on 16 vCPUs.", "r²SCAN single point with band energies, 2 runs (52 atoms, 3×3×3 k-mesh): 12 s (bands at 121 k-points) and 23 s (bands at 66 k-points) on 16 vCPUs.", "r²SCAN+SOC single point with band energies (52 atoms, 3×3×3 k-mesh, with a search for the band edges over many further k-points): 22 s on 16 vCPUs (AMD EPYC).", "Together these used 31 vCPU-minutes.", "Of these, the runs added for a study of the band edges with spin–orbit coupling (methods run: r²SCAN, r²SCAN+SOC) used 24 vCPU-minutes.", "A calculation may also rest on runs that weren't added for it."]}}